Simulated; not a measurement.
{"formula": "SrCaHfTiO6", "space_group": "F-43m", "property": "spin–orbit splittings at the band edges", "method": {"name": "r²SCAN with spin–orbit coupling", "program": "dft", "known_error": "In our tests on 11 semiconductors with no atom heavier than tellurium, r²SCAN's split-off energies were typically 5% under the measured ones (in Carrier and Wei, arXiv:cond-mat/0403409), while its gaps are usually too narrow, and its spin splittings have had only one test against measurement (Sakano et al., arXiv:1205.3005)."}, "notes": ["The bands, and so the gap, were made self-consistent with spin–orbit coupling, with no atom moved.", "The remaining notes are on the crystal's structure and ground state.", "In a wide-gap oxide of Ti, V, Nb, Ta, Mo or W, the gap in r²SCAN is typically 0 to 15% below the measured edge of absorption, by our tests."], "values": {"r²SCAN_gap_without_the_coupling_eV": 3.03, "r²SCAN_gap_with_the_coupling_eV": 3.0, "valence_top_at": "Γ", "conduction_bottom_at": "Γ", "valence_split_off_energy_eV": 0.018, "valence_spin_splitting_meV": 0, "conduction_split_off_energy_eV": 0.081, "conduction_spin_splitting_meV": 0}, "structure": {"cell": {"a": 7.976}, "sites": [["Sr", "4a", 0, 0, 0], ["Ca", "4b", 0.5, 0.5, 0.5], ["Hf", "4c", 0.25, 0.25, 0.25], ["Ti", "4d", 0.75, 0.75, 0.75], ["O", "24g", 0.5066, 0.25, 0.25]], "relaxed_in": "r²SCAN", "starting_structure": "a calculated one from the Alexandria database"}, "ground_state": {"method": "r²SCAN", "program": "dft", "energy_above_hull_meV_per_atom": 79, "magnetic_order": "none"}, "notes_on_the_results": {"notes": ["Without the coupling, the valence edge at Γ is a threefold level. With it, the edge there is fourfold, counting spins, and a twofold level lies 18 meV lower, which is the split-off energy.", "Without the coupling, the conduction edge at Γ is a threefold level. With it, the edge there is fourfold, counting spins, and a twofold level lies 81 meV higher, which is the split-off energy.", "Spins at the valence edge: the band's two branches lie within 1 meV of each other. At Γ the level is fourfold, or nearly, so no one linear coefficient describes it.", "Spins at the conduction edge: the band's two branches lie within 1 meV of each other. At Γ the level is fourfold, or nearly, so no one linear coefficient describes it."]}, "run_times": {"this_property": ["r²SCAN+SOC single point with band energies (10 atoms, 4×4×4 k-mesh, with a search for the band edges over many further k-points): 14 s on 16 vCPUs (AMD EPYC)."]}}